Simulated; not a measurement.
{"formula": "Ac4O2Se3F2", "space_group": "P-3m1", "property": "relaxed structure and formation energy", "method": {"name": "r²SCAN", "program": "dft", "known_error": "On oxides and halides in our tests, it missed measured formation enthalpies by 0.07 eV per atom and volumes by 1% on average."}, "notes": ["A learned potential took the relaxation's first steps, and DFT finished it. No distortion of lower symmetry was looked for, except any that an order of spins or orbitals brings, so the crystal may be unstable against one.", "The values with spin–orbit coupling rest on a further run, with no atom moved. All the others leave it out.", "The hull is built from a list of measured and predicted phases of these elements, in the same method. Most of those were relaxed by a learned potential and then loosely by DFT, which in a few left the potential's cell as it was.", "A label such as Ac1 counts that element's sites, in the structure's order.", "The formation energy is relative to fcc Ac, O₂ molecules, trigonal Se and F₂ molecules.", "Our list of phases has no other structure of this formula, so none was compared.", "Actinium has no stable isotope, so this crystal is radioactive.", "The gap in r²SCAN is typically 20 to 30% too narrow, by our tests.", "With spin–orbit coupling a gap in r²SCAN is usually too narrow, so it needn't be nearer the real one than the gap without."], "values": {"formation_energy_eV_per_atom": -3.389, "energy_above_hull_meV_per_atom": 8, "cohesive_energy_eV_per_atom": 6.04, "band_gap_eV": 2.8, "gap_is_direct": false, "least_direct_gap_eV": 2.84, "density_g_per_cm3": 7.88, "volume_Å3_per_atom": 23.27, "magnetic_order": "none", "formation_energy_with_spin_orbit_eV_per_atom": -3.383, "band_gap_with_spin_orbit_eV": 2.63, "least_direct_gap_with_spin_orbit_eV": 2.67, "dimensions_of_bonding": 3, "is_polar": false, "nearest_neighbours_Å": {"Ac–O": 2.46, "Ac–F": 2.5, "Ac–Se": 3.26}, "neighbours": {"Ac1": "3 F at 2.50 Å and 6 Se at 3.28 Å", "Ac2": "4 O (1 at 2.46 and 3 at 2.58 Å) and 3 Se at 3.26 Å", "O": "4 Ac (1 at 2.46 and 3 at 2.58 Å)", "Se1": "6 Ac at 3.28 Å", "Se2": "6 Ac (3 at 3.26 and 3 at 3.28 Å)", "F": "3 Ac at 2.50 Å"}, "shortest_distances_of_other_pairs_Å": {"Ac–Ac": 3.99}, "lowest_mixture_of_other_formulas": [{"formula": "AcSeF", "space_group": "P6_3/mmc", "share_of_atoms": 0.545, "formation_energy_eV_per_atom": -3.424, "structure_is_by_analogy": true}, {"formula": "Ac2O2Se", "space_group": "I4/mmm", "share_of_atoms": 0.455, "formation_energy_eV_per_atom": -3.364, "structure_is_from": "our own calculations"}], "energy_above_that_mixture_meV_per_atom": 8}, "structure": {"cell": {"a": 4.325, "c": 15.806}, "sites": [["Ac", "2d", "1/3", "2/3", 0.1344], ["Ac", "2d", "1/3", "2/3", 0.5985], ["O", "2d", "1/3", "2/3", 0.443], ["Se", "1a", 0, 0, 0], ["Se", "2c", 0, 0, 0.269], ["F", "2d", "1/3", "2/3", 0.8654]], "relaxed_in": "r²SCAN", "before_relaxation": {"source": "a calculated one from the Alexandria database", "space_group": "P-3m1", "cell": {"a": 4.336, "c": 15.827}, "sites": [["Ac", "2d", "1/3", "2/3", 0.1345], ["Ac", "2d", "1/3", "2/3", 0.5985], ["O", "2d", "1/3", "2/3", 0.4429], ["Se", "1a", 0, 0, 0], ["Se", "2c", 0, 0, 0.2691], ["F", "2d", "1/3", "2/3", 0.8653]]}}, "notes_on_the_results": {"notes": ["Through its 6 Se and 3 F, Ac1 shares faces with 6 Ac, edges with 6 Ac, and corners with 6 Ac. Through its 4 O and 3 Se, Ac2 shares edges with 12 Ac, and corners with 3 Ac.", "No moments survive from a start with parallel spins.", "The band gap is indirect, from A to Γ. At their nearest, the two edges' k-points lie 0.20 Å⁻¹ apart. The least direct gap lies at Γ."]}, "run_times": {"relaxation_and_ground_state": ["The learned potential PET-MAD, first guess at the structure, which DFT may not use (11 atoms): 14 s on 4 vCPUs (Intel Xeon).", "r²SCAN single point, 3 runs (11 atoms): from 7 s (36 k-points) to 55 s (54 k-points, spin-polarised) on 4 vCPUs (AMD EPYC), summing to 79 s.", "r²SCAN relaxation (11 atoms, 54 k-points, 6 steps): 79 s on 4 vCPUs (Intel Xeon).", "r²SCAN single point with band energies, 2 runs (11 atoms, 54 k-points): 17 s (bands at 50 k-points) and 26 s (bands at 7 k-points) on 4 vCPUs (AMD EPYC).", "r²SCAN+SOC single point with band energies, 2 runs (11 atoms, 36 k-points): 31 s (bands at 10 k-points) and 1.9 min (with a search for the band edges over many further k-points) on 16 vCPUs (AMD EPYC).", "Together these used 54 vCPU-minutes."]}}